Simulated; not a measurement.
{"formula": "K2BaAcF8", "space_group": "I-4m2", "property": "electric field gradients and quadrupole couplings", "method": {"name": "r²SCAN", "program": "dft", "known_error": "In our tests on 74 crystals, none a known magnet or with a U, 83 quadrupole couplings lay typically 10% from the measured ones, but small ones can be far off, and in four salts with nearly degenerate d orbitals Fe's Mössbauer splittings were mostly 1.6 to 3 times too large."}, "notes": ["The gradients are for atoms at rest. Vzz is the tensor's principal value of largest size. A coupling is the size of eQVzz/h, for the isotope's tabulated quadrupole moment Q (Stone, IAEA, INDC(NDS)-0833, 2021). A site's number counts its element's sites in the structure's order.", "We haven't compared a gradient at Ac with measurement, so the known error doesn't cover it.", "The gradients are those of the magnetic state, whose order, uneven filling of the orbitals or slight distortion can give a site a gradient or an asymmetry that the structure's symmetry forbids. Where it makes a site's atoms differ, the largest is given. An NQR line leaves out the hyperfine field of that order, which would split it.", "The values leave out spin–orbit coupling.", "The remaining notes are on the crystal's structure and ground state.", "r²SCAN can give a metal moments that are too large, or that the real one lacks, and can choose the wrong order."], "caution": "Some of these results are doubtful; see the notes after them.", "structure": {"cell": {"a": 6.129, "c": 12.176}, "sites": [["K", "2a", 0, 0, 0], ["K", "2c", 0, 0.5, 0.25], ["Ba", "2b", 0, 0, 0.5], ["Ac", "2d", 0, 0.5, 0.75], ["F", "16j", 0.2291, 0.2612, 0.63]], "relaxed_in": "r²SCAN", "starting_structure": "a calculated one from the Alexandria database"}, "values": {"sites": {"K1": {"Vzz_1e21_V_per_m2": -0.23, "asymmetry": 0.0, "Vzz_axis": "along c", "isotope": "39K", "quadrupole_coupling_size_MHz": 0.337, "highest_NQR_line_MHz": 0.169}, "K2": {"Vzz_1e21_V_per_m2": 0.85, "asymmetry": 0.0, "Vzz_axis": "along c", "isotope": "39K", "quadrupole_coupling_size_MHz": 1.24, "highest_NQR_line_MHz": 0.618}, "Ba": {"Vzz_1e21_V_per_m2": -4.47, "asymmetry": 0.0, "isotope": "137Ba", "quadrupole_coupling_size_MHz": 25.5, "highest_NQR_line_MHz": 12.8}, "Ac": {"Vzz_1e21_V_per_m2": -3.55, "asymmetry": 0.0}, "F": {"Vzz_1e21_V_per_m2": 1.83, "asymmetry": 0.63}}}, "ground_state": {"method": "r²SCAN", "program": "dft", "energy_above_hull_meV_per_atom": 78, "magnetic_order": "ferromagnetic", "kind_of_order_is_decided_in_this_method": false}, "notes_on_the_results": {"notes": ["At Ba, Ac and F, a coarser mesh of k-points may change the gradient by up to a quarter, or by 0.04 × 10²¹ V/m² where it is small.", "The remaining notes are on the crystal's structure and ground state.", "The magnetic order is undecided, since a rougher run with opposed spins, which are slight within the atomic spheres, ended near or below parallel spins and wasn't followed up.", "The ground state's Fermi level lies less than 0.1 eV below a gap of about 7.6 eV, with 1 hole between them for every 12 atoms. The crystal's carriers and moments are those of holes in its anions' p bands. A functional without exact exchange spreads such holes too far, and so can a hybrid on the same symmetric structure. A real crystal would probably trap them, on single anions or in bonds between two, and not be a magnetic metal.", "Spin–orbit coupling takes the ground state's density of states at the Fermi level from 1.30 to 0.56 per eV per atom. So large a change may come from a sharp peak, and is then unreliable."]}, "run_times": {"this_property": ["r²SCAN single point with electric field gradients, 2 runs (12 atoms, spin-polarised): 40 s (392 k-points) and 55 s (864 k-points) on 16 vCPUs (Intel Xeon)."]}}